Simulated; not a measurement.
{"formula": "Cu3TaSe2S2", "space_group": "Cmm2", "property": "refractive index and optical absorption", "method": {"name": "r²SCAN by independent particles, moved to HSE06's gap, without excitons, local fields, phonons or spin–orbit coupling", "program": "dft", "known_error": "In our tests on 54 crystals with direct gaps over 1.2 eV, it missed the refractive index measured below the gap by 3% on average, while Abbe numbers were about a quarter too high, and absorption near the edge was often only half the measured."}, "notes": ["The onsets share the error of HSE06's gap. In our tests on nine compounds of Cu with an early transition metal, HSE06 was usually too wide, by 0.3 eV on average, and in two such oxides of Ag it was within 0.25.", "Coordinates of k are in the reciprocal axes of the conventional cell.", "The remaining notes are on the crystal's structure and ground state.", "r²SCAN puts Cu's and Ag's filled d levels too high, so such a compound's gap is typically 0.6 to 1.1 eV too narrow, and can close."], "structure": {"cell": {"a": 7.772, "b": 8.015, "c": 5.574}, "sites": [["Cu", "2a", 0, 0, 0], ["Cu", "4c", 0.25, 0.25, 0.4826], ["Ta", "2a", 0, 0, 0.4961], ["Se", "4d", 0.258, 0, 0.7446], ["S", "4e", 0, 0.2335, 0.2534]], "relaxed_in": "r²SCAN", "starting_structure": "a calculated one from the Materials Project"}, "values": {"refractive_index_at_long_wavelengths": 2.55, "electronic_permittivity": 6.49, "refractive_index_at_589_nm": 2.74, "refractive_index_at_589_nm_by_polarisation": {"along a": 2.78, "along b": 2.71, "along c": 2.73}, "birefringence_at_long_wavelengths": 0.048, "birefringence_at_589_nm": 0.061, "abbe_number": 9.7, "onset_of_direct_absorption_at_1_per_μm_eV": 3.2, "onset_above_band_gap_eV": 0.6, "onset_of_direct_absorption_at_10_per_μm_eV": 3.35, "direct_absorption_at_589_nm_per_μm": 0, "efficiency_of_an_ideal_solar_cell_0.5_μm_thick_by_direct_absorption_percent": 2.3}, "ground_state": {"method": "r²SCAN", "program": "dft", "energy_above_hull_meV_per_atom": 0, "magnetic_order": "none"}, "notes_on_the_results": {"notes": ["Every transition is moved up by 0.82 eV, which makes the least direct gap 3.15 eV, as in HSE06. The band gap in HSE06 is 2.60 eV, and without phonons nothing is absorbed between the two.", "The transition across r²SCAN's least direct gap, at the zone-boundary point k = (0, 0, 0.5), is weak: its Kane energy 2|p|²/m is 0.04 eV, as a mean over polarisations (0.00 along a, 0.11 along b and 0.00 along c). The first transition at that point whose mean Kane energy is 1 eV or more lies 0.79 eV higher.", "The polarisations' onsets lie close together: their spread, from where one reaches 1 per μm to where all do, is 0.05 eV.", "Up to 10 eV, the mean ε₂, smoothed, has peaks of 11 at 4.7 eV, 6.6 at 5.5 eV, 7.6 at 7.1 eV and 6.7 at 8.4 eV.", "Sunlight (AM1.5G) offers 5.0 mA/cm² above the band gap of 2.60 eV, of which a film 500 nm thick on a mirror, with no reflection at its front, absorbs 1.1 by direct transitions. With only the radiative loss of a perfect absorber with that gap, a film's efficiency would be 2.3%. With so indirect a gap a real film also absorbs with a phonon's help, as silicon does, and could be far more efficient."]}, "run_times": {"this_property": ["HSE06 single point with band energies (8 atoms, 54 k-points, bands at 8 k-points): 25 s on 16 vCPUs (AMD EPYC).", "r²SCAN single point with independent-particle optics, 2 runs (8 atoms, 96 k-points): 22 s (1 k-point for the optics, 19 empty bands) and 4.1 min (39 empty bands) on 4 vCPUs (AMD EPYC).", "Together these used 25 vCPU-minutes."]}}